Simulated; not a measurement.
{"formula": "YMgNpO6", "space_group": "P-31c", "property": "refractive index and optical absorption", "method": {"name": "r²SCAN with spin–orbit coupling, by independent particles, with the shift that would give HSE06's gap without the coupling, and without excitons, local fields or phonons", "program": "dft", "known_error": "In our tests it missed 15 measured gaps of compounds of Tl, Pb or Bi by 0.4 eV on average, mostly too low, and eight refractive indices were 4% too high."}, "notes": ["Each transition is smeared by 0.1 eV, which limits how well an onset is placed.", "The remaining notes are on the crystal's structure and ground state.", "Where empty 5f levels set the gap, that in r²SCAN can be far narrower than a hybrid functional's, and we haven't tested it against measurement.", "With spin–orbit coupling a gap in r²SCAN is usually too narrow, so it needn't be nearer the real one than the gap without."], "caution": "Some of these results are doubtful; see the notes after them.", "structure": {"cell": {"a": 5.342, "c": 9.649}, "sites": [["Y", "2b", 0, 0, 0], ["Mg", "2c", "1/3", "2/3", 0.25], ["Np", "2d", "2/3", "1/3", 0.25], ["O", "12i", 0.0105, 0.3559, 0.6375]], "relaxed_in": "r²SCAN", "starting_structure": "a calculated one from the Alexandria database"}, "values": {"refractive_index_at_long_wavelengths": 2.1, "electronic_permittivity": 4.4, "refractive_index_at_589_nm": 2.19, "refractive_index_at_589_nm_by_polarisation": {"across c": 2.22, "along c": 2.13}, "birefringence_at_long_wavelengths": 0.083, "birefringence_at_589_nm": 0.098, "abbe_number": null, "onset_of_direct_absorption_at_1_per_μm_eV": 2.73, "onset_above_band_gap_eV": 0.04, "onset_of_direct_absorption_at_10_per_μm_eV": 4.05, "direct_absorption_at_589_nm_per_μm": 0, "efficiency_of_an_ideal_solar_cell_0.5_μm_thick_by_direct_absorption_percent": 8.1}, "ground_state": {"method": "r²SCAN", "program": "dft", "energy_above_hull_meV_per_atom": 56, "magnetic_order": "none"}, "notes_on_the_results": {"notes": ["Every transition is moved up by 1.69 eV, which without the coupling would make the least direct gap 2.94 eV, as in HSE06. The coupling narrows r²SCAN's least direct gap by 0.25 eV, to 0.99 eV, which the shift makes 2.69 eV. It narrows r²SCAN's band gap by 0.25 eV, and the same change turns the 2.94 eV in HSE06 into 2.69 eV.", "The polarisations' onsets lie close together: their spread, from where one reaches 1 per μm to where all do, is 0.03 eV.", "Up to 10 eV, the mean ε₂, smoothed by 0.1 eV, has 5 peaks, of which the lowest in energy and the most prominent are 0.88 at 3.0 eV, 5.4 at 4.9 eV, 6.3 at 7.7 eV and 4.2 at 9.3 eV.", "The mean index rises by 0.1070 from 656 to 486 nm, for an Abbe number of 11.1, which doesn't count, since the crystal absorbs at or near those wavelengths.", "Sunlight (AM1.5G) offers 4.1 mA/cm² above the band gap of 2.69 eV, of which a film 500 nm thick on a mirror, with no reflection at its front, absorbs 3.7. With only the radiative loss of a perfect absorber with that gap, a film's efficiency would be 8.1%. That is as uncertain as the absorption near the edge.", "Without the coupling, by the same functional and shift, absorption would reach 1 per μm at 3.06 eV, which is 0.12 eV above its band gap of 2.94 eV; the index at 589 nm would be 2.18; the Abbe number would be 16.8; a film's efficiency would be 3.9%.", "With an empty 5f shell, the real absorption can begin far under HSE06's gap. UO₃'s begins about 1 eV under it (Wei et al., Chem. Sci. 16, 6744, 2025), and uranyl salts absorb from 2.5 eV (Skrodzki et al., Sci. Rep. 8, 11629, 2018), though our HSE06 gives UO₂F₂ a gap of 5.0 eV. The shift exceeds the unshifted direct gap with the coupling, so the strength of the absorption near the edge is uncertain. r²SCAN misplaces the f levels of Np, so the transitions from or to them are unreliable."]}, "run_times": {"this_property": ["r²SCAN single point (18 atoms, 48 k-points): 12 s on 4 vCPUs (Intel Xeon).", "HSE06 single point with band energies (18 atoms, 75 k-points, bands at 3 k-points): 2.3 min on 16 vCPUs (Intel Xeon).", "r²SCAN+SOC single point with band energies (18 atoms, 48 k-points, with a search for the band edges over many further k-points): 1.7 min on 16 vCPUs (Intel Xeon).", "r²SCAN+SOC single point with independent-particle optics (18 atoms, 196 k-points, 5,292-point k-mesh for the optics, 174 empty bands): 63 min on 32 vCPUs (Intel Xeon).", "r²SCAN single point with independent-particle optics (18 atoms, 196 k-points, 5,292-point k-mesh for the optics, 87 empty bands): 6.1 min on 16 vCPUs (Intel Xeon).", "r²SCAN single point with independent-particle optics (18 atoms, 75 k-points, 87 empty bands, k·p interpolation between the k-points): 7.5 min on 4 vCPUs (Intel Xeon).", "Together these used 37 vCPU-hours."]}}